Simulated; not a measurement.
{"formula": "NaLiCuBr3", "space_group": "P2_1/m", "property": "effective masses", "method": {"name": "r²SCAN without spin–orbit coupling or phonons, as the bare bands' conductivity masses, averaged over each edge's carriers at 300 K", "program": "The DFT code and BoltzTraP2 26.3.1", "known_error": "We have no test on bands as narrow as its holes', whose masses depend strongly on the functional, and whose real carriers often hop as small polarons, while in our tests the electrons' masses of 12 semiconductors were 8% off HSE06's."}, "notes": ["A carrier's mass is the harmonic mean over directions.", "The distance to the next band is the least at one k-point, among the states within 0.1 eV of the edge.", "Values are capped at 50 mₑ. A heavier mass is only rough, and the interpolation's noise can make it far too light.", "The remaining notes are on the crystal's structure and ground state.", "r²SCAN binds monovalent Cu in halides too weakly against divalent Cu and the metal, by 0.3 to 0.5 eV for each Cu atom in our tests against measurement. So it makes the real CuCl, CuBr and CuI unstable, and halides with less Cu too stable.", "r²SCAN puts Cu's and Ag's filled d levels too high, so such a compound's gap is typically 1 to 2 eV too narrow, and can close."], "structure": {"cell": {"a": 8.049, "b": 3.922, "c": 9.27, "beta": 102.83}, "sites": [["Na", "2e", 0.186, 0.25, 0.21], ["Li", "2e", 0.6485, 0.25, 0.1326], ["Cu", "2e", 0.0727, 0.25, 0.576], ["Br", "2e", 0.0987, 0.25, 0.8476], ["Br", "2e", 0.5688, 0.25, 0.8428], ["Br", "2e", 0.7585, 0.25, 0.479]], "relaxed_in": "r²SCAN", "starting_structure": "a calculated one from the Alexandria database"}, "values": {"electron_mass_mₑ": 0.43, "electron_masses_by_direction_mₑ": {"along b": 0.35, "at 6° from a": 0.41, "at 6° from the normal to the ab plane": 0.58}, "electron_density_of_states_mass_mₑ": 0.42, "effective_density_of_conduction_states_at_300_K_per_cm3": 6.9e+18, "conduction_bottom_at": "Γ", "distance_to_the_next_conduction_band_eV": 1.9, "hole_mass_mₑ": 3.6, "hole_masses_by_direction_mₑ": {"along b": 1.2, "along a": "over 50", "normal to the ab plane": "over 50"}, "hole_density_of_states_mass_mₑ": 7.2, "effective_density_of_valence_states_at_300_K_per_cm3": 4.8e+20, "valence_top_at": "Γ", "distance_to_the_next_valence_band_eV": 0.17}, "ground_state": {"method": "r²SCAN", "program": "dft", "energy_above_hull_meV_per_atom": 39, "magnetic_order": "none"}, "notes_on_the_results": {"notes": ["Holes, whose edge lies at Γ: 1.20 mₑ along b, 84 along a and 2100 normal to the ab plane, with a harmonic mean of 3.56. Their density-of-states mass, with all bands and valleys, is 7.16 mₑ. At the edge's own wavevector, the next band lies 0.36 eV lower. Among the states within 0.1 eV of the edge, that vertical distance falls to about 0.17 eV."]}, "run_times": {"this_property": ["r²SCAN single point with band energies, 3 runs (12 atoms, 36 k-points): from 9 s (bands at 1 k-point) to 18 s (bands at 56 k-points) on 4 vCPUs (Intel Xeon), summing to 43 s.", "r²SCAN single point with band energies, 4 runs (12 atoms, 36 k-points): from 7 s (bands at 142 k-points) to 21 s (bands at 320 k-points) on 16 vCPUs (Intel Xeon), summing to 55 s.", "BoltzTraP2, band interpolation and Boltzmann transport (12 atoms, 5 bands, 354 irreducible k-points): 16 s on 4 vCPUs (Intel Xeon).", "Together these used 19 vCPU-minutes."]}}